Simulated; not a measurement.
{"material": "amorphous SiO₂/largely crystalline HfO₂ with an oxide layer of 75% Mo and 25% Ti", "family": "dipole layers between amorphous silica and largely crystalline hafnia", "design": {"dopant": "Mo", "codopant": "Ti", "share": 25}, "added_cations_1e14_per_cm2": {"Mo": 5.44, "Ti": 1.81}, "method": "Learned potentials made this structure. NEP89 quenched the two films, and PET-MAD relaxed them, and then, with every mass set to 25 u, melted the middle of the stack at 5000 K, held it at 3200 K for 4.5 ps, cooled it to 1400 K in 9 ps and then to 100 K, and relaxed it. r²SCAN at 500 eV (PAW, Γ point, dipole correction) then relaxed it for up to 12 steps, towards 0.12 eV/Å. Atoms tagged 0 stayed where the potentials put them, and those tagged 2 moved as one body. The undoped stacks' and crystalline oxides' values were calculated beforehand in the DFT code, with the same PAW files. A threshold shift is the vacuum step of a blank, which is the same stack with a layer of HfO₂, less this stack's.", "check_against_measurements": "This method missed its check: for six elements, differences between mean shifts were 0.32 V off, where 0.25 was allowed and predicting no change gives 0.44. That supports a large change's direction, and not its size. The other quantities are unchecked. No measured shift was compared for Mo. Measured with Ti alone, in other stacks: about +0.25 V for 1 nm of its oxide (Maeng et al., Applied Physics Letters 96, 082905, 2010).", "limits": "There is no silicon channel, gate metal or fixed charge, and the layer was put at the interface by hand. The potentials have no explicit long-range electrostatics. PET-MAD's energies favour large dipoles more than r²SCAN's do, so it probably exaggerates differences between layers. The slab's free faces can set its gap. The melt's height is fixed by an assumed volume for each oxide, which the added thickness mostly repeats.", "note": "This is one small glass. Its step scatters from glass to glass by 0.6 to 1.2 V, depending on the layer, so only the mean of many is a prediction. A state's shares are as the DFT code divides it among the atoms, and another division would give other shares.", "zero_of_the_shifts": "The blank only adds HfO₂ to HfO₂, which should shift nothing, yet its vacuum step lies 0.26 ± 0.05 V from that of the stack with no layer, for an unknown cause. So the zero of these shifts is unsure by about that much, and those from the blank were mostly more negative than the measured ones.", "threshold_shift_of_all_cells_V": {"mean": -0.298, "standard_error": 0.073, "cells": 119, "mean_from_the_stack_with_no_layer": -0.015}, "r2SCAN": {"vacuum_step_hafnia_less_silica_eV": -1.466, "slab_gap_eV": 2.095, "highest_filled_state_shares": {"O": 0.94, "Si": 0.0, "Hf": 0.06, "Ti": 0.0, "Mo": 0.0}, "lowest_empty_state_shares": {"O": 0.37, "Si": 0.0, "Hf": 0.03, "Ti": 0.02, "Mo": 0.58}, "threshold_shift_V": 0.376, "largest_force_left_eV_per_angstrom": 0.184, "dopants": {"Mo": {"effective_coordination_number": 4.25, "oxygen_bond_angstrom": 1.812, "share_of_its_oxygens_on_Si": 0.04, "share_of_its_oxygens_on_Hf": 0.64}, "Ti": {"effective_coordination_number": 4.06, "oxygen_bond_angstrom": 1.823, "share_of_its_oxygens_on_Si": 0.11, "share_of_its_oxygens_on_Hf": 0.56}}, "Si_O_Si_bridges": 45, "oxygens_on_one_Si": 6, "O_O_bonds": 0}, "structure_from_the_learned_potentials": {"cell_angstrom": [10.5, 10.5, 31.0], "elements": "O O O Si O O Si Si O O O O O O Si O O Si Si O O O Si O O Si Si Si Si O O O Si Si O O O O O O O O O Si O Si O O O O O O Si Si Si O Si O Si O Si O O Si O Si Si O O O O O O O Hf Hf O O O Hf O O O Hf O Hf Hf O O O O Hf O Hf O O Hf O Hf O Hf O O Hf O Hf O O O O O O Hf O O O O Hf Hf Hf O O O O O Hf O Hf O O O Hf Hf Hf O O Hf O Hf O O O O O Ti O O O Mo O O O O O O O O O O O Ti Mo O Mo O O Mo O O O Mo Mo O O", "tags": "010101000100110001111001111100000010100001110011001100111000000011110011212111122111122221111111211112222122122221112211222111121211211221221121111111111111111111111111111111", "positions_angstrom": [[1.491, 1.993, 9.02], [2.367, 4.1, 10.578], [9.067, 2.102, 5.514], [5.318, 8.141, 12.0], [9.126, 8.83, 7.672], [2.402, 7.618, 10.103], [10.117, 4.784, 8.396], [3.852, 3.66, 6.683], [1.049, 8.034, 7.738], [4.722, 8.473, 10.542], [8.272, 7.332, 5.671], [5.706, 0.946, 8.241], [7.323, 2.136, 9.949], [0.238, 10.168, 9.123], [5.2, 6.271, 7.298], [8.322, 10.027, 5.476], [3.523, 3.583, 8.243], [0.635, 0.975, 9.934], [1.826, 4.477, 12.091], [1.204, 6.021, 11.703], [8.503, 8.631, 11.831], [2.605, 4.09, 5.771], [10.39, 8.672, 8.674], [1.612, 0.54, 11.145], [8.965, 6.013, 12.052], [8.404, 2.058, 11.154], [7.499, 9.888, 11.584], [9.576, 4.596, 11.574], [1.323, 4.971, 6.145], [8.034, 4.657, 5.868], [4.728, 7.453, 6.292], [4.507, 6.543, 8.745], [7.152, 0.854, 8.992], [3.943, 8.838, 6.588], [3.791, 0.384, 12.602], [4.949, 4.838, 6.593], [9.952, 4.7, 9.981], [9.481, 3.463, 7.692], [6.614, 1.457, 5.795], [8.233, 0.871, 7.773], [0.058, 4.29, 5.406], [7.308, 10.059, 9.963], [2.578, 2.559, 12.644], [3.804, 7.862, 9.385], [1.112, 4.947, 7.773], [1.286, 8.006, 6.126], [9.84, 1.716, 10.508], [3.724, 1.914, 10.308], [4.82, 10.1, 6.161], [6.773, 6.34, 7.559], [8.391, 3.507, 11.83], [10.336, 7.715, 9.987], [9.26, 3.594, 6.075], [5.319, 1.043, 6.651], [2.757, 2.954, 9.491], [1.403, 0.173, 14.063], [2.968, 1.304, 11.594], [9.29, 6.03, 7.756], [9.034, 8.709, 6.047], [0.013, 8.662, 5.398], [8.076, 6.075, 6.675], [2.578, 8.879, 5.737], [1.52, 6.485, 5.648], [8.101, 0.973, 6.15], [6.149, 9.492, 12.386], [1.093, 7.412, 10.976], [7.934, 7.192, 12.403], [0.988, 8.502, 12.239], [3.565, 8.89, 8.167], [4.25, 2.17, 6.255], [4.234, 7.697, 13.113], [8.034, 0.819, 12.15], [6.846, 5.396, 24.896], [8.148, 1.446, 22.635], [4.134, 5.633, 24.996], [7.809, 1.673, 20.681], [6.585, 10.333, 21.326], [2.183, 5.727, 19.814], [2.822, 6.932, 22.126], [4.251, 1.73, 25.035], [8.158, 0.281, 25.038], [6.353, 9.055, 18.825], [7.027, 4.063, 21.634], [9.59, 9.126, 21.304], [3.256, 6.508, 16.546], [6.916, 7.323, 24.209], [1.352, 3.589, 23.427], [5.212, 7.346, 25.429], [10.432, 3.513, 25.015], [1.284, 3.672, 17.867], [7.832, 8.001, 20.942], [3.436, 6.482, 14.427], [2.681, 3.979, 21.903], [2.029, 8.144, 17.284], [9.826, 8.425, 19.283], [0.317, 3.902, 12.369], [9.508, 9.104, 24.831], [3.236, 9.614, 22.852], [3.719, 5.374, 21.158], [9.257, 5.681, 20.123], [0.347, 6.667, 19.598], [7.974, 8.081, 25.602], [8.261, 6.206, 23.065], [9.124, 5.133, 24.589], [5.641, 1.98, 23.602], [5.023, 2.705, 18.489], [2.665, 2.14, 23.954], [4.844, 5.42, 23.181], [0.957, 10.12, 21.528], [2.28, 5.046, 24.433], [2.929, 0.022, 25.195], [8.433, 9.037, 23.12], [6.336, 3.902, 23.448], [4.294, 8.918, 20.504], [3.821, 9.151, 17.603], [7.393, 4.295, 14.916], [10.207, 6.793, 25.075], [4.124, 8.96, 24.665], [9.628, 10.021, 18.093], [3.315, 1.465, 14.235], [4.581, 3.68, 25.51], [5.442, 0.041, 25.156], [7.969, 3.32, 24.494], [4.245, 4.441, 19.251], [0.446, 7.561, 21.5], [7.669, 5.944, 21.142], [6.041, 2.142, 19.998], [9.335, 1.825, 24.372], [9.512, 3.005, 16.19], [0.156, 0.375, 24.983], [9.295, 2.977, 19.99], [2.683, 5.092, 17.932], [6.778, 0.14, 23.53], [2.382, 8.674, 21.198], [0.973, 6.442, 17.664], [2.827, 7.373, 24.891], [1.638, 0.244, 23.462], [5.034, 2.607, 14.57], [1.244, 6.851, 23.684], [5.749, 8.794, 23.262], [0.296, 1.873, 22.925], [0.06, 5.173, 23.059], [0.786, 8.82, 23.798], [8.418, 9.504, 16.711], [1.852, 1.969, 17.511], [4.228, 10.369, 15.228], [6.441, 6.956, 11.796], [3.302, 1.682, 18.494], [9.405, 2.826, 18.187], [5.172, 5.576, 14.937], [6.413, 3.578, 17.157], [4.003, 3.898, 16.67], [9.749, 8.835, 14.559], [1.964, 7.973, 14.942], [0.187, 1.348, 18.138], [0.74, 9.568, 16.974], [2.194, 1.912, 15.799], [8.3, 6.512, 16.49], [2.717, 5.013, 13.38], [10.128, 5.321, 14.906], [7.993, 8.056, 15.644], [0.852, 9.044, 13.965], [5.681, 0.889, 17.31], [5.125, 9.858, 16.656], [7.735, 7.354, 13.991], [1.941, 8.301, 19.273], [6.06, 8.731, 20.476], [6.162, 8.552, 15.972], [8.115, 1.663, 18.142], [5.742, 6.695, 20.72], [5.55, 3.961, 15.608], [8.889, 4.743, 15.879], [8.992, 4.587, 17.878], [8.979, 0.138, 20.09]]}, "structure_after_r2SCAN": {"cell_angstrom": [10.5, 10.5, 31.0], "elements": "O O O Si O O Si Si O O O O O O Si O O Si Si O O O Si O O Si Si Si Si O O O Si Si O O O O O O O O O Si O Si O O O O O O Si Si Si O Si O Si O Si O O Si O Si Si O O O O O O O Hf Hf O O O Hf O O O Hf O Hf Hf O O O O Hf O Hf O O Hf O Hf O Hf O O Hf O Hf O O O O O O Hf O O O O Hf Hf Hf O O O O O Hf O Hf O O O Hf Hf Hf O O Hf O Hf O O O O O Ti O O O Mo O O O O O O O O O O O Ti Mo O Mo O O Mo O O O Mo Mo O O", "tags": "010101000100110001111001111100000010100001110011001100111000000011110011212111122111122221111111211112222122122221112211222111121211211221221121111111111111111111111111111111", "positions_angstrom": [[1.491, 1.993, 9.02], [2.527, 3.985, 10.633], [9.067, 2.102, 5.514], [5.508, 8.062, 11.936], [9.126, 8.83, 7.672], [2.479, 7.851, 10.174], [10.117, 4.784, 8.396], [3.852, 3.66, 6.683], [1.049, 8.034, 7.738], [4.901, 8.407, 10.491], [8.272, 7.332, 5.671], [5.706, 0.946, 8.241], [7.3, 2.143, 9.959], [0.237, 10.182, 9.09], [5.2, 6.271, 7.298], [8.322, 10.027, 5.476], [3.523, 3.583, 8.243], [0.622, 0.978, 9.926], [1.898, 4.604, 11.989], [1.354, 6.072, 11.549], [8.662, 8.683, 11.911], [2.605, 4.09, 5.771], [10.39, 8.672, 8.674], [1.541, 0.539, 11.178], [9.178, 6.035, 12.096], [8.41, 2.08, 11.141], [7.613, 9.894, 11.598], [9.658, 4.589, 11.565], [1.323, 4.971, 6.145], [8.034, 4.657, 5.868], [4.728, 7.453, 6.292], [4.507, 6.543, 8.745], [7.152, 0.854, 8.992], [3.943, 8.838, 6.588], [3.801, -0.086, 12.408], [4.949, 4.838, 6.593], [9.989, 4.707, 9.976], [9.481, 3.463, 7.692], [6.614, 1.457, 5.795], [8.233, 0.871, 7.773], [0.058, 4.29, 5.406], [7.393, 10.068, 9.975], [2.906, 2.175, 12.817], [3.867, 7.893, 9.39], [1.112, 4.947, 7.773], [1.286, 8.006, 6.126], [9.822, 1.737, 10.456], [3.72, 1.736, 10.286], [4.82, 10.1, 6.161], [6.773, 6.34, 7.559], [8.462, 3.526, 11.832], [10.395, 7.784, 10.039], [9.26, 3.594, 6.075], [5.319, 1.043, 6.651], [2.819, 2.856, 9.497], [1.657, -0.077, 14.279], [3.018, 1.066, 11.598], [9.29, 6.03, 7.756], [9.034, 8.709, 6.047], [0.013, 8.662, 5.398], [8.076, 6.075, 6.675], [2.578, 8.879, 5.737], [1.52, 6.485, 5.648], [8.101, 0.973, 6.15], [6.275, 9.431, 12.378], [1.174, 7.543, 11.011], [8.12, 7.205, 12.414], [1.118, 8.435, 12.409], [3.565, 8.89, 8.167], [4.25, 2.17, 6.255], [4.513, 7.457, 13.057], [8.061, 0.855, 12.159], [7.402, 5.02, 24.888], [8.72, 1.064, 22.64], [4.69, 5.257, 24.988], [8.44, 1.387, 20.702], [7.106, 10.006, 21.334], [2.663, 5.318, 19.786], [3.325, 6.558, 22.085], [4.806, 1.354, 25.028], [8.714, -0.095, 25.03], [6.872, 8.704, 18.886], [7.66, 3.634, 21.644], [10.108, 8.772, 21.265], [3.704, 6.149, 16.507], [7.471, 6.947, 24.202], [1.907, 3.213, 23.419], [5.768, 6.97, 25.421], [10.987, 3.137, 25.008], [1.785, 3.198, 17.803], [8.351, 7.627, 20.954], [3.818, 6.193, 14.364], [3.247, 3.6, 21.886], [2.425, 7.738, 17.216], [10.324, 8.078, 19.253], [0.453, 3.926, 12.305], [10.064, 8.727, 24.823], [3.763, 9.212, 22.839], [4.236, 5.016, 21.121], [9.723, 5.31, 20.049], [0.829, 6.295, 19.578], [8.53, 7.705, 25.595], [8.817, 5.83, 23.057], [9.68, 4.757, 24.582], [6.197, 1.604, 23.595], [5.61, 2.401, 18.44], [3.22, 1.763, 23.946], [5.4, 5.044, 23.173], [1.482, 9.755, 21.507], [2.835, 4.669, 24.425], [3.484, -0.354, 25.187], [8.989, 8.66, 23.113], [6.892, 3.525, 23.44], [4.809, 8.53, 20.504], [4.037, 9.06, 17.352], [7.801, 3.914, 14.804], [10.763, 6.417, 25.068], [4.679, 8.584, 24.658], [10.04, 9.663, 18.028], [3.729, 0.966, 14.153], [5.137, 3.304, 25.502], [5.998, -0.336, 25.148], [8.525, 2.944, 24.486], [4.79, 4.126, 19.212], [0.956, 7.205, 21.456], [8.185, 5.57, 21.14], [6.772, 1.841, 19.834], [9.891, 1.449, 24.365], [10.073, 2.656, 16.009], [0.712, -0.001, 24.975], [9.91, 2.561, 19.827], [3.169, 4.702, 17.898], [7.334, -0.236, 23.522], [2.894, 8.309, 21.161], [1.444, 6.003, 17.652], [3.383, 6.997, 24.884], [2.193, -0.133, 23.454], [5.436, 2.186, 14.494], [1.799, 6.474, 23.676], [6.304, 8.418, 23.255], [0.846, 1.504, 22.913], [0.613, 4.798, 23.044], [1.341, 8.443, 23.791], [8.707, 9.076, 16.776], [2.541, 1.49, 17.655], [4.992, 9.934, 14.926], [6.691, 6.948, 11.69], [3.901, 1.397, 18.772], [10.145, 2.434, 18.032], [5.485, 5.103, 14.755], [6.914, 3.21, 17.03], [4.477, 3.499, 16.66], [9.946, 8.504, 14.616], [2.326, 7.606, 14.897], [0.867, 0.81, 18.087], [0.996, 8.982, 16.743], [3.086, 1.182, 16.026], [8.64, 6.056, 16.449], [2.85, 4.918, 13.272], [10.485, 5.038, 14.815], [8.266, 7.644, 15.723], [1.095, 8.79, 14.2], [6.107, 0.529, 17.249], [5.535, 9.523, 16.544], [7.833, 7.24, 14.0], [2.443, 7.93, 19.205], [6.584, 8.384, 20.524], [6.435, 7.996, 16.21], [8.915, 1.195, 17.852], [6.267, 6.315, 20.758], [5.979, 3.548, 15.487], [9.314, 4.329, 15.786], [9.606, 4.166, 17.766], [9.501, -0.198, 20.058]]}, "run_times": ["melt and quench of 2 cells with the learned potential PET-MAD, 64 runs (174 atoms): 2,381 to 6,620 s each on 4 vCPUs (AMD EPYC, Intel Xeon).", "r²SCAN relaxation, 127 runs (174 atoms): 99 to 1,526 s each on 16 vCPUs (AMD EPYC, Intel Xeon).", "HSE06 single point, 4 runs (174 atoms): 614 to 946 s each on 16 vCPUs (AMD EPYC, Intel Xeon)."]}